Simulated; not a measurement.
{"formula": "YbZnSn", "space_group": "P6_3mc", "property": "relaxed structure and formation energy", "method": {"name": "r²SCAN", "program": "dft", "known_error": "On alloys and other crystals with few anions or none in our tests, it missed measured formation enthalpies by 0.05 eV per atom and volumes by 1.5% on average."}, "notes": ["The hull is built from a list of measured and predicted phases of these elements, in the same method. Most of those were relaxed by a learned potential and then loosely by DFT, which in a few left the potential's cell as it was.", "The states at the Fermi level are averaged over about 0.1 eV.", "The formation energy is relative to fcc Yb, hcp Zn and grey Sn.", "r²SCAN binds trivalent Yb too weakly, by about 0.6 eV for each Yb atom beyond its usual error, and divalent YbCl₂ by 0.4, in our tests against measurement. It also puts Yb's filled 4f levels too high, which narrows the gap of a compound of divalent Yb or closes it. r²SCAN puts grey tin, the reference for Sn, about 0.1 eV per atom too far below white tin, the metal (against the real difference in Mehl et al., arXiv:2010.07168). So a metal's formation energy can be about 0.1 eV too high for each Sn atom, as our fit to measured intermetallics also finds, with a wide scatter. That changes its energy above the hull only where elemental Sn is a competing phase."], "caution": "Some of these results are doubtful; see the notes after them.", "values": {"formation_energy_eV_per_atom": -0.61, "energy_above_hull_meV_per_atom": 0, "cohesive_energy_eV_per_atom": 2.86, "band_gap_eV": 0.0, "states_at_fermi_level_per_eV_per_atom": 0.3, "unenhanced_sommerfeld_coefficient_mJ_per_K2_per_mol_of_atoms": 0.7, "density_g_per_cm3": 8.69, "volume_Å3_per_atom": 22.75, "magnetic_order": "none", "formation_energy_with_spin_orbit_eV_per_atom": -0.606, "band_gap_with_spin_orbit_eV": 0.0, "states_at_fermi_level_with_spin_orbit_per_eV_per_atom": null, "dimensions_of_bonding": 3, "is_polar": true, "nearest_neighbours_Å": {"Zn–Sn": 2.75, "Yb–Zn": 3.01}, "neighbours": {"Yb": "6 Zn (3 at 3.01 and 3 at 3.52 Å), 6 Sn (3 at 3.14 and 3 at 3.35 Å) and 2 Yb at 3.68 Å", "Zn": "4 Sn (3 at 2.75 and 1 at 3.05 Å) and 6 Yb (3 at 3.01 and 3 at 3.52 Å)", "Sn": "4 Zn (3 at 2.75 and 1 at 3.05 Å) and 6 Yb (3 at 3.14 and 3 at 3.35 Å)"}, "lowest_mixture_of_other_formulas": [{"formula": "YbSn", "space_group": "Cmcm", "share_of_atoms": 0.515, "formation_energy_eV_per_atom": -0.736, "structure_is_by_analogy": true}, {"formula": "YbZn11", "space_group": "I4_1/amd", "share_of_atoms": 0.364, "formation_energy_eV_per_atom": -0.216, "structure_is_from": "the Materials Project"}, {"formula": "Yb3Sn5", "space_group": "Cmcm", "share_of_atoms": 0.121, "formation_energy_eV_per_atom": -0.589, "structure_is_from": "the Materials Project"}], "energy_above_that_mixture_meV_per_atom": -81}, "measured": ["Measured at an unlisted temperature: a = 4.649 Å and c = 7.476 Å (Merlo et al., Journal of the Less-Common Metals 171, 329, 1991; COD 1527807). The relaxed volume is 2.4% smaller. In the measured cell, the relaxed fractional coordinates put every atom within 0.02 Å of its measured place.", "Measured: band gap 0 eV (metallic, no gap).", "Measured: volume 23.32 Å³/atom (diffraction)."], "structure": {"cell": {"a": 4.626, "c": 7.368}, "sites": [["Yb", "2a", 0, 0, 0], ["Zn", "2b", "1/3", "2/3", 0.1885], ["Sn", "2b", "1/3", "2/3", 0.7751]], "relaxed_in": "r²SCAN", "before_relaxation": {"source": "a measured one from the Crystallography Open Database", "space_group": "P6_3mc", "cell": {"a": 4.649, "c": 7.476}, "sites": [["Yb", "2a", 0, 0, 0], ["Zn", "2b", "1/3", "2/3", 0.1881], ["Sn", "2b", "1/3", "2/3", 0.7722]]}}, "notes_on_the_results": {"notes": ["DFT reaches this structure both by itself and after a learned potential has taken the relaxation's first steps. No distortion of lower symmetry was looked for, except any that an order of spins or orbitals brings, so the crystal may be unstable against one.", "The values with spin–orbit coupling rest on a further run, with no atom moved. All the others leave it out. The states vary steeply with energy near the Fermi level, so their average can be far from the density at that level itself.", "The YbSn in the mixture lies 13 meV per atom below a measured form, which is in space group P4/mmm (COD 1541076).", "Learned potentials relaxed some other structures of this formula and put them higher, and DFT didn't calculate them, so one may still be lower. The nearest are in space groups Pnma and P6_3/mmc, and are estimated to lie about 20 and 30 meV per atom higher.", "The relaxed crystal is itself among the listed phases, one from the Materials Project, and the Materials Project or the COD lists a sample in its space group.", "No lower state came from starting with parallel spins.", "Its electrons could fill whole bands, but these overlap the next by at least 1.03 eV."]}, "run_times": {"relaxation_and_ground_state": ["r²SCAN single point, 6 runs (6 atoms): from 11 s (320 k-points, light settings) to 43 s (320 k-points, spin-polarised, light settings) on 4 vCPUs (AMD EPYC), summing to 2.9 min.", "r²SCAN relaxation, 3 runs (6 atoms): from 27 s (320 k-points, 2 steps) to 2.0 min (320 k-points, 9 steps) on 4 vCPUs (AMD EPYC), summing to 3.1 min.", "r²SCAN single point with band energies (6 atoms, 486 k-points, bands at 138 k-points): 36 s on 4 vCPUs (AMD EPYC).", "r²SCAN single point with density of states (6 atoms, 196 k-points, 1,568-point k-mesh for the density of states): 23 s on 4 vCPUs (AMD EPYC).", "r²SCAN+SOC single point with density of states (6 atoms, 196 k-points, 1,568-point k-mesh for the density of states): 50 s on 16 vCPUs (AMD EPYC).", "Together these used 41 vCPU-minutes."]}}